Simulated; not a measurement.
{"formula": "Ba2Ag2SeSF2", "space_group": "P4mm", "property": "Bader charges", "method": {"name": "r²SCAN, with Bader's analysis of the density", "program": "our DFT code", "known_error": "In our tests on over 100 crystals, our DFT code's and VASP's mean charges of an element differed by 0.01 e in the median, and by about 0.3 e at most, in perchlorates, where our DFT code's match a calculation with all the electrons."}, "notes": ["A Bader charge is not an oxidation state: in a salt it's usually smaller, and in an alloy it also counts how the atoms share the space.", "Our own script averages the atoms' charges, and gives any maximum of the density on a bond between two like atoms of a non-metal or metalloid to those atoms.", "The remaining notes are on the crystal's structure and ground state.", "r²SCAN puts Cu's and Ag's filled d levels too high, so such a compound's gap is typically 0.6 to 1.1 eV too narrow, and can close."], "structure": {"cell": {"a": 4.297, "c": 9.445}, "sites": [["Ag", "2c", 0.5, 0, 0], ["Ba", "1a", 0, 0, 0.3258], ["Ba", "1b", 0.5, 0.5, 0.6508], ["Se", "1a", 0, 0, 0.8144], ["S", "1b", 0.5, 0.5, 0.1718], ["F", "2c", 0.5, 0, 0.4889]], "relaxed_in": "r²SCAN", "starting_structure": "a calculated one from the Open Quantum Materials Database"}, "values": {"mean_charges_e": {"Ag": 0.28, "Ba": 1.6, "Se": -0.98, "S": -1.06, "F": -0.85}, "mean_basin_volumes_Å3": {"Ag": 19.6, "Ba": 24.5, "Se": 29.9, "S": 26.7, "F": 14.8}}, "ground_state": {"method": "r²SCAN", "program": "our DFT code", "energy_above_hull_meV_per_atom": 2, "magnetic_order": "none"}, "run_times": {"this_property": ["Our DFT code, r²SCAN single point with Bader charges (8 atoms, 216 k-points): 14 s on 4 vCPUs (AMD EPYC)."]}}